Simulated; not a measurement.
{"formula": "C8H9NO5S", "space_group": "P-1", "property": "Bader charges", "method": {"name": "r²SCAN+rVV10, with Bader's analysis of the density", "program": "our DFT code", "known_error": "In our tests on over 100 crystals, our DFT code's and VASP's mean charges of an element differed by 0.01 e in the median, and by about 0.3 e at most, in perchlorates, where our DFT code's match a calculation with all the electrons."}, "notes": ["Sites are numbered by element in the order of the structure's list, and are given only where an element's atoms differ by 0.05 e or more.", "A Bader charge is not an oxidation state: in a salt it's usually smaller, and in an alloy it also counts how the atoms share the space.", "Our own script averages the atoms' charges, and gives any maximum of the density on a bond between two like atoms of a non-metal or metalloid to those atoms.", "The remaining notes are on the crystal's structure and ground state.", "In a crystal of molecules, the gap in r²SCAN+rVV10 was typically 35 to 45% narrower than by G₀W₀ in our tests."], "structure": {"cell": {"a": 6.933, "b": 7.14, "c": 10.665, "alpha": 78.75, "beta": 72.75, "gamma": 63.72}, "sites": [["C", "2i", 0.0448, 0.2459, 0.3658], ["C", "2i", 0.1317, 0.4086, 0.1535], ["C", "2i", 0.121, 0.5614, 0.5934], ["C", "2i", 0.144, 0.3838, 0.6833], ["C", "2i", 0.1747, 0.2295, 0.2381], ["C", "2i", 0.196, 0.9769, 0.7586], ["C", "2i", 0.2478, 0.9294, 0.8916], ["C", "2i", 0.271, 0.5424, 0.4605], ["H", "2i", 0.017, 0.0577, 0.7702], ["H", "2i", 0.0704, 0.1088, 0.4345], ["H", "2i", 0.1069, 0.227, 0.9033], ["H", "2i", 0.2208, 0.4051, 0.0508], ["H", "2i", 0.2591, 0.8308, 0.713], ["H", "2i", 0.3024, 0.0808, 0.2039], ["H", "2i", 0.3339, 0.6863, 0.2932], ["H", "2i", 0.42, 0.7041, 0.0832], ["H", "2i", 0.4468, 0.5074, 0.8522], ["O", "2i", 0.1867, 0.0866, 0.9601], ["O", "2i", 0.2223, 0.7169, 0.3831], ["O", "2i", 0.3415, 0.7474, 0.935], ["O", "2i", 0.4281, 0.3774, 0.427], ["O", "2i", 0.4906, 0.643, 0.1578], ["N", "2i", 0.0219, 0.404, 0.8078], ["S", "2i", 0.3248, 0.1304, 0.6363]], "relaxed_in": "r²SCAN+rVV10", "starting_structure": "a measured one from the Crystallography Open Database"}, "values": {"mean_charges_e": {"C": 0.53, "H": 0.34, "O": -1.24, "N": -1.34, "S": 0.26}, "charges_of_unlike_sites_e": {"C1": -0.01, "C2": 0.53, "C3": 0.02, "C4": 0.41, "C5": 0.01, "C6": -0.13, "C7": 1.69, "C8": 1.69, "H1": 0.1, "H2": 0.12, "H3": 0.63, "H4": 0.11, "H5": 0.12, "H6": 0.09, "H7": 0.66, "H8": 0.63, "H9": 0.63}, "mean_basin_volumes_Å3": {"C": 8.4, "H": 3.9, "O": 16.9, "N": 13.7, "S": 23.2}}, "ground_state": {"method": "r²SCAN+rVV10", "program": "our DFT code", "energy_above_hull_meV_per_atom": 174, "magnetic_order": "none"}, "notes_on_the_results": {"notes": ["The remaining notes are on the crystal's structure and ground state.", "Its volume ends 8% smaller than in the measured structure from which it began. The calculation leaves out thermal and zero-point expansion."]}, "run_times": {"this_property": ["Our DFT code, r²SCAN+rVV10 single point with Bader charges (48 atoms, 90 k-points): 30 s on 16 vCPUs (AMD EPYC)."]}}